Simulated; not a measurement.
{"formula": "Ba2AgO2Br", "space_group": "R-3m", "property": "spin–orbit splittings at the band edges", "method": {"name": "r²SCAN with spin–orbit coupling", "program": "dft", "known_error": "In our tests on 11 semiconductors with no atom heavier than tellurium, r²SCAN's split-off energies were typically 5% under the measured ones (in Carrier and Wei, arXiv:cond-mat/0403409), while its gaps are usually too narrow, and its spin splittings have had only one test against measurement (Sakano et al., arXiv:1205.3005)."}, "notes": ["The bands, and so the gap, were made self-consistent with spin–orbit coupling, with no atom moved.", "The crystal has an inversion, which with time reversal keeps every level twofold, so no band's spins are split.", "Coordinates of k are in the reciprocal axes of the conventional cell.", "The remaining notes are on the crystal's structure and ground state.", "r²SCAN+rVV10 puts Cu's and Ag's filled d levels too high, so such a compound's gap is typically 0.8 to 1.5 eV too narrow, and can close."], "values": {"r²SCAN_gap_without_the_coupling_eV": 3.03, "r²SCAN_gap_with_the_coupling_eV": 3.01, "valence_top_at": "near k = (0.28, 0.28, 1.47)", "conduction_bottom_at": "zone-boundary point k = (0.5, 0, 0.5)", "valence_spin_splitting_meV": 0, "valence_spin_splitting_coefficient_α_eV_Å": 0, "conduction_spin_splitting_meV": 0, "conduction_spin_splitting_coefficient_α_eV_Å": 0}, "structure": {"cell": {"a": 4.253, "c": 30.577}, "sites": [["Ag", "3a", 0, 0, 0], ["Ba", "6c", 0, 0, 0.2447], ["O", "6c", 0, 0, 0.066], ["Br", "3b", 0, 0, 0.5]], "relaxed_in": "r²SCAN+rVV10", "starting_structure": "a calculated one, made by putting other elements into a structure from the Materials Project or the Crystallography Open Database and relaxing it with the learned potential PET-OMat"}, "ground_state": {"method": "r²SCAN+rVV10", "program": "dft", "energy_above_hull_meV_per_atom": 27, "magnetic_order": "none"}, "notes_on_the_results": {"notes": ["Without the coupling, neither edge is a threefold level that lies clear of the other bands, so no split-off energy is given."]}, "run_times": {"this_property": ["r²SCAN single point, 2 runs (6 atoms): 3 s (64 k-points) and 5 s (338 k-points) on 4 vCPUs (AMD EPYC).", "r²SCAN single point with band energies, 3 runs (6 atoms, 64 k-points): from 3 s (bands at 15 k-points) to 4 s (bands at 33 k-points) on 4 vCPUs (AMD EPYC), summing to 11 s.", "r²SCAN+SOC single point with band energies (6 atoms, 64 k-points, with a search for the band edges over many further k-points): 7 s on 16 vCPUs (AMD EPYC).", "Together these used 3.1 vCPU-minutes."]}}